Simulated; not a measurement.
{"formula": "FeB2O4", "space_group": "P-1", "property": "orbital make-up of the electronic states", "method": {"name": "r²SCAN+U (U = 2.5 eV on Fe), with Löwdin's projections of the states", "program": "our DFT code", "known_error": "In our tests on eleven compounds of Cr to Ni, VASP's U, which acts on other orbitals than our DFT code's, gave the d states 1 to 9 points more of the valence edge, in one made the lowest empty state another band's, and moved the d states' centre up by up to 0.4 eV and the anion's p down by up to 0.6 in the five where those were compared, while another choice of orbitals often changes a share by 10 to 60% of itself."}, "notes": ["Our DFT code projects the states on free atoms' orbitals, made orthogonal by Löwdin's method, and our own script averages over energy, so counts and shares are approximate.", "A shell's centre is the mean energy of the middle 80% of its filled states, over all its element's atoms, and its marks are the means around their 10% and 90% points. Its count includes its share of the bonds, so a formally empty shell has one too.", "What a shell has below the lowest energy that is counted, as in the 2s bands of N, O and F, is left out, so its count can be short.", "Energies are from the valence-band top, and states are counted down to −12 eV. A shell may have gaps between its marks, so its centre is a mean and needn't be a level. Weight in a distant band can pull a mark far out, and the centre too.", "The U lowers the filled states of the shell that it acts on and raises the empty ones, so these figures depend on its size.", "The shares of the highest filled and the lowest empty state are means over any states that are degenerate with them. Those within 0.3 eV can differ, since a flatter band nearby can outweigh that state.", "The rest of the states lies in shells that aren't named, such as most elements' outer s, or in no orbital, as between the atoms. Most metals' empty p shells aren't projected on, so their neighbours' counts and shares take in part of that weight.", "The remaining notes are on the crystal's structure and ground state.", "In our tests on oxides, the gap in r²SCAN with a U missed measured ones by 0.5 eV on average, and was about as often too wide as too narrow.", "r²SCAN+U can choose the wrong magnetic order, or give one to a crystal that really has none.", "With a U, an order of the d orbitals can distort a crystal far more than it really does."], "caution": "The crystal's structure or ground state is in some doubt; see the notes after the results.", "values": {"filled_shells": {"Fe 3d": {"electrons_per_atom": 6.2, "centre_eV": -3.34, "lower_mark_eV": -6.0, "upper_mark_eV": -0.4}, "B 2p": {"electrons_per_atom": 1.0, "centre_eV": -7.04, "lower_mark_eV": -9.1, "upper_mark_eV": -4.0}, "O 2p": {"electrons_per_atom": 5.0, "centre_eV": -5.0, "lower_mark_eV": -8.8, "upper_mark_eV": -2.0}}, "shares_within_0.3_eV_of_the_valence_band_top_percent": {"Fe 3d": 91, "O 2p": 8, "B 2p": 1, "the rest": 1}, "shares_within_0.3_eV_of_the_conduction_band_bottom_percent": {"Fe 3d": 93, "O 2p": 3, "B 2p": 1, "the rest": 3}, "shares_of_the_highest_filled_state_percent": {"Fe 3d": 86, "O 2p": 12, "the rest": 1}, "shares_of_the_lowest_empty_state_percent": {"Fe 3d": 91, "O 2p": 3, "B 2p": 1, "the rest": 4}}, "structure": {"cell": {"a": 4.434, "b": 5.5, "c": 5.569, "alpha": 61.46, "beta": 74.77, "gamma": 74.45}, "sites": [["Fe", "2i", 0.245, 0.3428, 0.1626], ["B", "2i", 0.1225, 0.0789, 0.797], ["B", "2i", 0.379, 0.7047, 0.4184], ["O", "2i", 0.0211, 0.7976, 0.9957], ["O", "2i", 0.038, 0.7773, 0.4403], ["O", "2i", 0.4626, 0.0532, 0.728], ["O", "2i", 0.4785, 0.5084, 0.6975]], "relaxed_in": "r²SCAN+U (U = 2.5 eV on Fe)", "starting_structure": "a calculated one from the Materials Project"}, "ground_state": {"method": "r²SCAN+U", "program": "our DFT code", "energy_above_hull_meV_per_atom": 17, "magnetic_order": "antiferromagnetic"}, "notes_on_the_results": {"notes": ["The remaining notes are on the crystal's structure and ground state.", "The crystal's relaxation began in space group C2/c with 14 atoms in the primitive cell, and didn't keep that symmetry.", "Against the structure on which the magnetic orders were first compared, the lowest one's relaxation strains the crystal by up to 1.3% and shifts atoms by up to 0.05 Å.", "The electrons with a U may settle in several states, and this is the lowest that a search found in this cell."]}, "run_times": {"this_property": ["Our DFT code, r²SCAN+U single point with density of states (28 atoms, 100 k-points, 1,056-point k-mesh for the density of states, spin-polarised): 2.5 min on 16 vCPUs (AMD EPYC)."]}}